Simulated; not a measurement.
{"formula": "WPd6Ga", "space_group": "P4/mmm", "property": "magnetic moments under pressure", "method": {"name": "r²SCAN, from cells of slightly less and more volume with the shape and atoms relaxed, at 0 K", "program": "dft", "known_error": "In our tests of r²SCAN on three strongly magnetic metals, the net moment's fall with pressure was within 12% of the measured one in two of them, but three times too small in YFe₂, and in 29 crystals whose d ln m/d ln V was 1 or more, another meta-GGA found no magnetic order in half, and typically differed by a factor of two in the rest."}, "notes": ["The values leave out spin–orbit coupling."], "caution": "The crystal's structure or ground state is in some doubt; see the notes after the results.", "values": {"log_moment_slope_with_log_volume": 5.17, "hydrostatic_bulk_modulus_GPa": 200}, "structure": {"cell": {"a": 3.886, "c": 7.825}, "sites": [["W", "1a", 0, 0, 0], ["Pd", "1c", 0.5, 0.5, 0], ["Pd", "1d", 0.5, 0.5, 0.5], ["Pd", "4i", 0, 0.5, 0.2444], ["Ga", "1b", 0, 0, 0.5]], "relaxed_in": "r²SCAN", "starting_structure": "a calculated one from the Alexandria database"}, "ground_state": {"method": "r²SCAN", "program": "dft", "energy_above_hull_meV_per_atom": 69, "magnetic_order": "ferromagnetic", "kind_of_order_is_decided_in_this_method": false}, "notes_on_the_results": {"notes": ["With 2% less and more volume (steps of 0.02 in ln V), and the shape and atoms relaxed, in the same magnetic order, the pressure changes by +4.22 and −3.78 GPa, which is a bulk modulus of 200 GPa. Each 1% of volume changes a by 0.32% and c by 0.35%.", "The integral of the spin density's size, which is 0.10 μB per atom, changes by −12.11% when squeezed and by +8.57% when stretched, so d ln m/d ln V is 5.17. The net moment changes by −0.079 and +0.053 μB per formula unit.", "The remaining notes are on the crystal's structure and ground state.", "The magnetic order is undecided, since the lowest states are too close to rank with confidence. DFT often gives a metal weak moments that the real one lacks, so this one's may not be real.", "The moments vanish in a run with spin–orbit coupling, so the magnetic order that is given may exist only without it."]}, "run_times": {"this_property": ["r²SCAN relaxation in a fixed cell, 5 runs (8 atoms, 810 k-points, spin-polarised): from 17 s (1 step) to 34 s (3 steps) on 16 vCPUs (Intel Xeon), summing to 2.4 min."]}}